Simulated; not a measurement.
{"formula": "MgRhSi", "space_group": "P4/nmm", "property": "relaxed structure and formation energy", "method": {"name": "r²SCAN", "program": "dft", "known_error": "On alloys and other crystals with few anions or none in our tests, it missed measured formation enthalpies by 0.05 eV per atom and volumes by 1.5% on average. Its competing phases and elements may have used any of our builds. Put on one zero, their energies agreed within 0.13 meV per atom in nine of ten, but about one magnetic run in fifty ended in another state."}, "notes": ["A learned potential took the relaxation's first steps, and DFT finished it. No distortion of lower symmetry was looked for, except any that an order of spins or orbitals brings, so the crystal may be unstable against one.", "The hull is built from a list of measured and predicted phases of these elements, in the same method. Most of those were relaxed by a learned potential and then loosely by DFT, which in a few left the potential's cell as it was.", "In our tests the cohesive energies of 22 transition metals missed by 0.4 eV per atom on average, and a compound carries its elements' errors in proportion.", "The states at the Fermi level are averaged over about 0.1 eV.", "The formation energy is relative to hcp Mg, fcc Rh and diamond Si."], "structure": {"origin_choice": 2, "cell": {"a": 3.998, "c": 6.109}, "sites": [["Mg", "2c", 0.25, 0.25, 0.3298], ["Rh", "2a", 0.75, 0.25, 0], ["Si", "2c", 0.25, 0.25, 0.7782]], "relaxed_in": "r²SCAN", "before_relaxation": {"source": "a calculated one from the Open Quantum Materials Database", "space_group": "P4/nmm", "origin_choice": 2, "cell": {"a": 4.027, "c": 6.126}, "sites": [["Mg", "2c", 0.25, 0.25, 0.3313], ["Rh", "2a", 0.75, 0.25, 0], ["Si", "2c", 0.25, 0.25, 0.7761]]}}, "values": {"formation_energy_eV_per_atom": -0.667, "energy_above_hull_meV_per_atom": 79, "cohesive_energy_eV_per_atom": 4.61, "band_gap_eV": 0.0, "states_at_fermi_level_per_eV_per_atom": 0.41, "unenhanced_sommerfeld_coefficient_mJ_per_K2_per_mol_of_atoms": 0.96, "density_g_per_cm3": 5.28, "volume_Å3_per_atom": 16.28, "magnetic_order": "none", "dimensions_of_bonding": 3, "is_polar": false, "nearest_neighbours_Å": {"Rh–Si": 2.41, "Mg–Si": 2.74}, "neighbours": {"Mg": "5 Si (1 at 2.74 and 4 at 2.90 Å), 4 Rh at 2.84 Å and 4 Mg at 3.51 Å [1 more Si at 3.37 Å]", "Rh": "4 Si at 2.41 Å, 4 Rh at 2.83 Å and 4 Mg at 2.84 Å", "Si": "4 Rh at 2.41 Å and 5 Mg (1 at 2.74 and 4 at 2.90 Å) [1 more Mg at 3.37 Å]"}, "shortest_distances_of_other_pairs_Å": {"Si–Si": 3.92}, "lowest_mixture_of_other_formulas": [{"formula": "MgRh2Si2", "space_group": "I4/mmm", "share_of_atoms": 0.556, "formation_energy_eV_per_atom": -0.753, "structure_is_by_analogy": true}, {"formula": "Mg2RhSi", "space_group": "P6_3/mmc", "share_of_atoms": 0.444, "formation_energy_eV_per_atom": -0.585, "structure_is_from": "OQMD"}], "energy_above_that_mixture_meV_per_atom": 11}, "notes_on_the_results": {"notes": ["The crystal lies 79 meV per atom above another structure of this formula, one from OQMD in space group Pnma. That structure has a formation energy of −0.745 eV per atom and 15.3 Å³ per atom, and is listed with 12 atoms in its primitive cell. On its own mesh of k-points, that structure's gap is zero in r²SCAN.", "No lower state came from starting with parallel or opposed spins."]}, "run_times": {"relaxation_and_ground_state": ["The learned potential PET-MAD, first guess at the structure, which DFT may not use (6 atoms): 13 s on 4 vCPUs (AMD EPYC).", "r²SCAN single point, 13 runs: from 8 s (6 atoms, 392 k-points, light settings) to 19 s (12 atoms, 200 k-points, spin-polarised, light settings) on 4 vCPUs (Intel Xeon), summing to 2.7 min.", "r²SCAN single point (12 atoms, 250 k-points, spin-polarised, light settings): 11 s on 16 vCPUs (Intel Xeon).", "r²SCAN relaxation (6 atoms, 384 k-points, 5 steps): 14 s on 4 vCPUs (Intel Xeon).", "r²SCAN single point with band energies (6 atoms, 490 k-points, bands at 209 k-points): 13 s on 4 vCPUs (Intel Xeon).", "Together these used 16 vCPU-minutes."]}}